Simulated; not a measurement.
{"material": "amorphous Y₁O₁.₀₉N₀.₂₇ on Si", "family": "amorphous insulators on silicon, germanium and other cubic channels", "design": {"channel": "Si", "host": "Y", "guest": null, "share": 0.2, "nitrogen": 0.2}, "what": "one periodic stack of amorphous Y₁O₁.₀₉N₀.₂₇ and Si(001), with two interfaces", "formula": "Y48N16O64Si88", "method": "A stack is periodic, with two abrupt interfaces on Si(001), and has no native oxide, interlayer or hydrogen. No fixed charge is added. The insulator has just enough extra anions to take the electrons of the faces' cut bonds. The insulator was melted and quenched between the faces by the learned potential PET-MAD, with every mass set to 25 u, under restraints that keep the channel whole, its back bonds free of anions, the anions apart and the film unpolarised. Then r²SCAN relaxed it for up to about eight steps at one k-point, with the channel's inner planes held, and lined up the two sides by the potentials at their atoms. The insulator's edges are medians over 5 cells of the glass alone, which PET-MAD quenched and r²SCAN relaxed. They are from PBE0 with 1/ε∞ of exact exchange, in one snapshot of PET-MAD's zero-point and 300 K vibrations. The channel's edges are HSE06's at r²SCAN's lattice, with the valence edge raised as spin–orbit coupling raises r²SCAN's. The code is our DFT code, but for the channel's lattice and spin–orbit shift and the glass's ε∞, which are VASP's. VASP is version 6.6.1, in our patched build r9 for the channel, and its unpatched build for the permittivity. Stacks and cells of the glass are tested by their structures, with limits of our own, and those that fail are left out of the means. A stack fails if no chain of bonds leads through its insulator, if it holds a molecule of N₂, or if it partly crystallised. A cell of the glass fails for either of the last two reasons, and also counts as partly crystallised if neighbouring cations' bond-order vectors q₆ overlap by over 0.5 on average. One with a bond between two anions is also run in r²SCAN on 2×2×2 k-points, and fails unless it has a gap of at least 0.5 eV there. Any that fail several tests are counted under only one. The method's own check against measurements was made without these tests. In 1 of the 8 stacks that count, the potential bends inside the channel as if that had lost electrons to the film.", "check_against_measurements": {"summary": "This method failed its check, against internal photoemission from one group on 12 channels and photoemission from seven groups on silicon. Between channels, a change in the insulator's conduction edge over the channel's valence edge was 0.68 eV off (root mean square), where 0.5 was allowed and predicting no change gives 0.70. A change of insulator was 0.69 eV off for electrons, against 0.64, and 0.87 for holes, against 0.92. Without silica, both were about twice as far off as predicting no change. Against internal photoemission, the conduction edges of insulators other than silica lay 0.5 eV too low on silicon, on average, and 0.5 eV too high on germanium. Barriers for holes were 0.7 eV too high on average, and Al₂O₃'s and HfO₂'s on silicon 0.9 to 2.3 eV too high. Nine of the alloy channels weren't compared, SiGe among them. The channel's gap, which the barrier for electrons subtracts, is unchecked, as are the density, the permittivity and the bonds.", "properties": {}}, "caveats": ["The potential feels no long-range field, and it sets where the ions near the interface end up, and so the interface's dipole. Melting eight pairs again in r²SCAN moved their mean barriers by up to 0.7 eV, and the standard errors leave that out.", "A stack has a gap if r²SCAN gives it over 0.3 eV at its one k-point. The others are averaged in, and the mean is unsound if they are the majority.", "By our own rule, a cell is partly crystallised if its cations' strongest Bragg peak is over half a perfect crystal's. Glassy ones have 0.15 to 0.4 of it, and some lie between.", "The hybrid's gaps of these glasses can miss those of real films by about 2 eV either way. Silica's is 9.9 eV against a measured 8.9 (Afanas'ev and Stesmans, 2000)."], "against_photoemission": "This very pair wasn't compared. In the check's Y₂O₃ on Si, the insulator's conduction edge over the channel's valence edge is 0.13 eV below the median of 2 series of measurements (whose values span 0.4 eV), and the barrier for holes is 0.14 eV below the median of 2 series of measurements (whose values span 0.8 eV). Nitrogen moves the valence edge, and this design may miss by another amount.", "this_stack": {"electron_barrier_ev": 1.501, "hole_barrier_ev": 1.23, "r2scan_gap_at_one_k_point_ev": 1.17}, "mean_of_all_stacks": {"electron_barrier_ev": 1.19, "hole_barrier_ev": 1.541, "percent_with_a_gap": 87.5}, "stacks_in_the_mean": "8 of 10", "partly_crystallised": false, "strongest_bragg_peak_of_the_cations": 0.246, "mean_atom_of_the_channel_faces": {"bonds_to_insulator_anions": 2.0, "bonds_to_insulator_cations": 0.0, "bonds_along_the_face": 0.0, "share_with_under_four_bonds": 0.0}, "largest_force_left_ev_angstrom": 0.049, "quench_ps": 13.8, "structure_from_learned_potential": {"lattice_angstrom": [[10.88, 0.0, 0.0], [0.0, 10.88, 0.0], [0.0, 0.0, 32.303]], "sites_fractional": [["Si", 0.968, 0.9867, 0.418], ["Si", 0.2547, 0.269, 0.4247], ["Si", 0.0097, 0.526, 0.4235], ["Si", 0.2259, 0.7256, 0.4283], ["Si", 0.5166, 0.0154, 0.4164], ["Si", 0.7224, 0.2197, 0.4235], ["Si", 0.4689, 0.4714, 0.428], ["Si", 0.7638, 0.7766, 0.4167], ["Si", 0.1188, 0.3794, 0.3812], ["Si", 0.3659, 0.1277, 0.381], ["Si", 0.1241, 0.8736, 0.3835], ["Si", 0.371, 0.6222, 0.3838], ["Si", 0.6206, 0.375, 0.3845], ["Si", 0.8635, 0.1257, 0.3765], ["Si", 0.6245, 0.8793, 0.3744], ["Si", 0.8749, 0.6301, 0.3787], ["Si", 0.9986, 0.2515, 0.3377], ["Si", 0.2472, 0.9978, 0.3388], ["Si", 0.0029, 0.7523, 0.3373], ["Si", 0.2483, 0.5005, 0.3382], ["Si", 0.4981, 0.251, 0.3387], ["Si", 0.749, 0.0004, 0.3334], ["Si", 0.4951, 0.7451, 0.338], ["Si", 0.7468, 0.4982, 0.3394], ["Si", 0.125, 0.125, 0.2947], ["Si", 0.375, 0.375, 0.2947], ["Si", 0.125, 0.625, 0.2947], ["Si", 0.375, 0.875, 0.2947], ["Si", 0.625, 0.125, 0.2947], ["Si", 0.875, 0.375, 0.2947], ["Si", 0.625, 0.625, 0.2947], ["Si", 0.875, 0.875, 0.2947], ["Si", 0.0, 0.0, 0.2526], ["Si", 0.25, 0.25, 0.2526], ["Si", 0.0, 0.5, 0.2526], ["Si", 0.25, 0.75, 0.2526], ["Si", 0.5, 0.0, 0.2526], ["Si", 0.75, 0.25, 0.2526], ["Si", 0.5, 0.5, 0.2526], ["Si", 0.75, 0.75, 0.2526], ["Si", 0.125, 0.375, 0.2105], ["Si", 0.375, 0.125, 0.2105], ["Si", 0.125, 0.875, 0.2105], ["Si", 0.375, 0.625, 0.2105], ["Si", 0.625, 0.375, 0.2105], ["Si", 0.875, 0.125, 0.2105], ["Si", 0.625, 0.875, 0.2105], ["Si", 0.875, 0.625, 0.2105], ["Si", 0.0, 0.25, 0.1684], ["Si", 0.25, 0.0, 0.1684], ["Si", 0.0, 0.75, 0.1684], ["Si", 0.25, 0.5, 0.1684], ["Si", 0.5, 0.25, 0.1684], ["Si", 0.75, 0.0, 0.1684], ["Si", 0.5, 0.75, 0.1684], ["Si", 0.75, 0.5, 0.1684], ["Si", 0.125, 0.125, 0.1263], ["Si", 0.375, 0.375, 0.1263], ["Si", 0.125, 0.625, 0.1263], ["Si", 0.375, 0.875, 0.1263], ["Si", 0.625, 0.125, 0.1263], ["Si", 0.875, 0.375, 0.1263], ["Si", 0.625, 0.625, 0.1263], ["Si", 0.875, 0.875, 0.1263], ["Si", 0.9976, 0.0004, 0.0818], ["Si", 0.2502, 0.2489, 0.0834], ["Si", 0.0008, 0.4997, 0.0843], ["Si", 0.2432, 0.7549, 0.0836], ["Si", 0.4994, 0.998, 0.085], ["Si", 0.7504, 0.2498, 0.0838], ["Si", 0.498, 0.5026, 0.0834], ["Si", 0.7461, 0.753, 0.0826], ["Si", 0.1269, 0.3762, 0.0412], ["Si", 0.3709, 0.1142, 0.043], ["Si", 0.1131, 0.8699, 0.0379], ["Si", 0.373, 0.6336, 0.0424], ["Si", 0.6166, 0.3675, 0.0422], ["Si", 0.8769, 0.1312, 0.0388], ["Si", 0.6154, 0.8769, 0.0389], ["Si", 0.8752, 0.626, 0.0423], ["Si", 0.9832, 0.2822, 0.9962], ["Si", 0.2474, 0.9917, 0.9983], ["Si", 0.0128, 0.7185, 0.9923], ["Si", 0.2432, 0.5151, 0.0009], ["Si", 0.511, 0.2171, 0.0008], ["Si", 0.7295, 0.0225, 0.9998], ["Si", 0.4591, 0.7771, 0.9951], ["Si", 0.7617, 0.4804, 0.0052], ["N", 0.7231, 0.2917, 0.7476], ["Y", 0.9929, 0.2739, 0.485], ["N", 0.7616, 0.5088, 0.6829], ["O", 0.7451, 0.0848, 0.6859], ["N", 0.6533, 0.8102, 0.723], ["N", 0.1903, 0.0661, 0.9568], ["O", 0.1302, 0.6181, 0.9878], ["Y", 0.2533, 0.9575, 0.7344], ["Y", 0.6484, 0.9313, 0.7855], ["N", 0.2967, 0.4718, 0.9543], ["Y", 0.1825, 0.262, 0.7639], ["O", 0.706, 0.5346, 0.9615], ["Y", 0.2112, 0.7793, 0.829], ["O", 0.5177, 0.2312, 0.5455], ["Y", 0.6301, 0.8357, 0.5771], ["O", 0.4734, 0.0033, 0.7529], ["Y", 0.4952, 0.776, 0.8783], ["N", 0.0413, 0.9367, 0.8715], ["Y", 0.36, 0.4067, 0.6609], ["Y", 0.8198, 0.0417, 0.6259], ["Y", 0.7837, 0.2337, 0.8223], ["O", 0.8504, 0.9861, 0.7773], ["Y", 0.497, 0.6803, 0.7534], ["Y", 0.249, 0.268, 0.9295], ["N", 0.7435, 0.4218, 0.5414], ["Y", 0.7399, 0.7465, 0.9544], ["Y", 0.4798, 0.0456, 0.5161], ["O", 0.9959, 0.0583, 0.4608], ["O", 0.0874, 0.088, 0.7223], ["N", 0.983, 0.2423, 0.7959], ["O", 0.6053, 0.6539, 0.5359], ["O", 0.6108, 0.1209, 0.437], ["Y", 0.5316, 0.4582, 0.5453], ["Y", 0.7177, 0.2119, 0.5366], ["N", 0.8154, 0.163, 0.8921], ["O", 0.6089, 0.52, 0.7787], ["Y", 0.7164, 0.3024, 0.6695], ["O", 0.5776, 0.7664, 0.8151], ["Y", 0.6039, 0.1272, 0.9029], ["O", 0.6862, 0.9997, 0.5293], ["O", 0.1863, 0.5292, 0.6606], ["O", 0.9885, 0.5966, 0.7321], ["O", 0.3516, 0.155, 0.8844], ["O", 0.3896, 0.3016, 0.7957], ["O", 0.2293, 0.0843, 0.7901], ["O", 0.3084, 0.0452, 0.5558], ["O", 0.3525, 0.8803, 0.981], ["O", 0.1929, 0.4154, 0.8761], ["Y", 0.3427, 0.4696, 0.8297], ["Y", 0.9752, 0.502, 0.6722], ["Y", 0.7859, 0.5929, 0.5051], ["O", 0.9431, 0.4759, 0.4656], ["Y", 0.564, 0.9742, 0.6874], ["O", 0.8642, 0.88, 0.4368], ["Y", 0.9237, 0.7826, 0.7561], ["O", 0.4938, 0.5542, 0.8733], ["Y", 0.6865, 0.5876, 0.8387], ["O", 0.3582, 0.9807, 0.6617], ["O", 0.3304, 0.6474, 0.7961], ["O", 0.3868, 0.4802, 0.5929], ["O", 0.3131, 0.768, 0.7122], ["O", 0.4554, 0.8543, 0.5363], ["O", 0.0234, 0.2612, 0.9475], ["O", 0.692, 0.7139, 0.4555], ["O", 0.8431, 0.6948, 0.8087], ["Y", 0.1169, 0.1925, 0.6655], ["O", 0.9193, 0.1507, 0.5357], ["N", 0.1068, 0.8475, 0.7734], ["Y", 0.1192, 0.1331, 0.566], ["O", 0.2462, 0.2395, 0.6148], ["N", 0.4135, 0.5156, 0.7173], ["O", 0.1753, 0.4552, 0.7854], ["O", 0.8649, 0.7569, 0.5315], ["Y", 0.5133, 0.3545, 0.7448], ["O", 0.7196, 0.7321, 0.8901], ["Y", 0.8877, 0.159, 0.732], ["O", 0.2601, 0.2862, 0.7045], ["Y", 0.3036, 0.9629, 0.9082], ["O", 0.7663, 0.2326, 0.6051], ["N", 0.9437, 0.3014, 0.6771], ["O", 0.5089, 0.9493, 0.9113], ["Y", 0.9765, 0.7648, 0.5874], ["N", 0.9555, 0.7285, 0.9436], ["O", 0.3682, 0.363, 0.4363], ["Y", 0.6986, 0.7012, 0.6657], ["O", 0.2899, 0.7455, 0.8975], ["O", 0.0578, 0.9265, 0.5446], ["O", 0.0686, 0.3433, 0.5493], ["O", 0.7947, 0.9539, 0.9603], ["O", 0.2851, 0.7583, 0.4736], ["N", 0.2022, 0.728, 0.5894], ["Y", 0.2187, 0.5946, 0.7343], ["O", 0.0741, 0.6363, 0.8568], ["Y", 0.3377, 0.7778, 0.6446], ["Y", 0.2444, 0.8509, 0.5378], ["Y", 0.5, 0.7362, 0.4831], ["O", 0.9786, 0.5562, 0.6036], ["O", 0.3579, 0.9117, 0.8422], ["O", 0.8665, 0.3809, 0.9876], ["Y", 0.8988, 0.377, 0.5838], ["O", 0.7878, 0.2489, 0.4672], ["O", 0.0217, 0.0736, 0.6201], ["O", 0.4997, 0.5236, 0.4744], ["Y", 0.4209, 0.1334, 0.6133], ["O", 0.4403, 0.2675, 0.9604], ["O", 0.6195, 0.3335, 0.9094], ["Y", 0.9258, 0.7638, 0.8714], ["O", 0.5116, 0.2666, 0.6669], ["N", 0.8064, 0.8284, 0.621], ["O", 0.6247, 0.1245, 0.9819], ["Y", 0.1687, 0.6034, 0.9168], ["O", 0.5214, 0.7082, 0.9549], ["O", 0.5309, 0.7588, 0.6333], ["N", 0.8248, 0.4288, 0.8484], ["O", 0.6117, 0.0983, 0.8317], ["O", 0.1169, 0.6246, 0.4375], ["O", 0.472, 0.9389, 0.4571], ["Y", 0.0298, 0.4379, 0.832], ["Y", 0.887, 0.9554, 0.509], ["Y", 0.9626, 0.0521, 0.9235], ["O", 0.5895, 0.0134, 0.6151], ["Y", 0.5077, 0.4768, 0.9366], ["O", 0.1841, 0.232, 0.4664], ["Y", 0.1878, 0.5241, 0.5902], ["Y", 0.4071, 0.1002, 0.8194], ["Y", 0.7946, 0.4822, 0.7502], ["Y", 0.8133, 0.3549, 0.9137], ["Y", 0.0379, 0.0285, 0.8085]]}, "structure_after_r2scan": {"lattice_angstrom": [[10.88, 0.0, 0.0], [0.0, 10.88, 0.0], [0.0, 0.0, 32.303]], "sites_fractional": [["Si", 0.9727, 0.9863, 0.4171], ["Si", 0.2587, 0.27, 0.4238], ["Si", 0.0142, 0.5259, 0.4223], ["Si", 0.231, 0.7233, 0.4277], ["Si", 0.5197, 0.0145, 0.4161], ["Si", 0.7261, 0.2179, 0.4237], ["Si", 0.4736, 0.4709, 0.4273], ["Si", 0.7688, 0.7771, 0.4162], ["Si", 0.1218, 0.3791, 0.3805], ["Si", 0.3685, 0.1269, 0.381], ["Si", 0.1286, 0.8727, 0.3836], ["Si", 0.3745, 0.6214, 0.3834], ["Si", 0.6244, 0.3736, 0.3845], ["Si", 0.866, 0.1249, 0.3764], ["Si", 0.6277, 0.8791, 0.3743], ["Si", 0.8774, 0.6295, 0.3783], ["Si", 0.9995, 0.2519, 0.3374], ["Si", 0.2487, 0.9984, 0.3384], ["Si", 0.0047, 0.7532, 0.3371], ["Si", 0.25, 0.5009, 0.3377], ["Si", 0.4996, 0.2508, 0.3387], ["Si", 0.7505, 0.0012, 0.3332], ["Si", 0.4966, 0.746, 0.3378], ["Si", 0.748, 0.4984, 0.339], ["Si", 0.125, 0.125, 0.2947], ["Si", 0.375, 0.375, 0.2947], ["Si", 0.125, 0.625, 0.2947], ["Si", 0.375, 0.875, 0.2947], ["Si", 0.625, 0.125, 0.2947], ["Si", 0.875, 0.375, 0.2947], ["Si", 0.625, 0.625, 0.2947], ["Si", 0.875, 0.875, 0.2947], ["Si", 0.0, 0.0, 0.2526], ["Si", 0.25, 0.25, 0.2526], ["Si", 0.0, 0.5, 0.2526], ["Si", 0.25, 0.75, 0.2526], ["Si", 0.5, 0.0, 0.2526], ["Si", 0.75, 0.25, 0.2526], ["Si", 0.5, 0.5, 0.2526], ["Si", 0.75, 0.75, 0.2526], ["Si", 0.125, 0.375, 0.2105], ["Si", 0.375, 0.125, 0.2105], ["Si", 0.125, 0.875, 0.2105], ["Si", 0.375, 0.625, 0.2105], ["Si", 0.625, 0.375, 0.2105], ["Si", 0.875, 0.125, 0.2105], ["Si", 0.625, 0.875, 0.2105], ["Si", 0.875, 0.625, 0.2105], ["Si", 0.0, 0.25, 0.1684], ["Si", 0.25, 0.0, 0.1684], ["Si", 0.0, 0.75, 0.1684], ["Si", 0.25, 0.5, 0.1684], ["Si", 0.5, 0.25, 0.1684], ["Si", 0.75, 0.0, 0.1684], ["Si", 0.5, 0.75, 0.1684], ["Si", 0.75, 0.5, 0.1684], ["Si", 0.125, 0.125, 0.1263], ["Si", 0.375, 0.375, 0.1263], ["Si", 0.125, 0.625, 0.1263], ["Si", 0.375, 0.875, 0.1263], ["Si", 0.625, 0.125, 0.1263], ["Si", 0.875, 0.375, 0.1263], ["Si", 0.625, 0.625, 0.1263], ["Si", 0.875, 0.875, 0.1263], ["Si", 0.0009, 0.9977, 0.0819], ["Si", 0.2528, 0.2471, 0.0836], ["Si", 0.0029, 0.4987, 0.0843], ["Si", 0.2459, 0.7533, 0.0839], ["Si", 0.5015, 0.9968, 0.085], ["Si", 0.7526, 0.2487, 0.0839], ["Si", 0.5004, 0.5011, 0.0834], ["Si", 0.7493, 0.7508, 0.0826], ["Si", 0.1328, 0.3769, 0.0417], ["Si", 0.3748, 0.1146, 0.0428], ["Si", 0.1197, 0.8692, 0.0377], ["Si", 0.3766, 0.6331, 0.0429], ["Si", 0.6219, 0.3688, 0.0418], ["Si", 0.8812, 0.1295, 0.0396], ["Si", 0.6213, 0.8756, 0.0395], ["Si", 0.8812, 0.6272, 0.0417], ["Si", 0.9905, 0.2791, 0.9978], ["Si", 0.2571, 0.9882, 0.9978], ["Si", 0.0204, 0.7197, 0.9916], ["Si", 0.2492, 0.5153, 0.0009], ["Si", 0.5176, 0.217, 0.001], ["Si", 0.7349, 0.0214, 0.0001], ["Si", 0.4692, 0.7738, 0.9959], ["Si", 0.7704, 0.4798, 0.0047], ["N", 0.7457, 0.2935, 0.7461], ["Y", 0.9992, 0.2725, 0.4847], ["N", 0.7843, 0.5085, 0.6817], ["O", 0.7636, 0.084, 0.6852], ["N", 0.6755, 0.8068, 0.7222], ["N", 0.2025, 0.0591, 0.9552], ["O", 0.1355, 0.6164, 0.9858], ["Y", 0.28, 0.9584, 0.7337], ["Y", 0.6694, 0.9296, 0.7835], ["N", 0.3092, 0.4703, 0.9555], ["Y", 0.2035, 0.2612, 0.7632], ["O", 0.7194, 0.534, 0.9605], ["Y", 0.2269, 0.7829, 0.8299], ["O", 0.5307, 0.228, 0.5476], ["Y", 0.6433, 0.8366, 0.5771], ["O", 0.496, 0.0031, 0.7517], ["Y", 0.5129, 0.77, 0.8755], ["N", 0.0596, 0.9297, 0.8686], ["Y", 0.3769, 0.4095, 0.6631], ["Y", 0.8378, 0.0408, 0.625], ["Y", 0.8085, 0.2304, 0.8224], ["O", 0.8724, 0.9816, 0.776], ["Y", 0.5156, 0.6791, 0.7531], ["Y", 0.2613, 0.2651, 0.9292], ["N", 0.7577, 0.4216, 0.5422], ["Y", 0.7478, 0.7487, 0.9527], ["Y", 0.4946, 0.0439, 0.5157], ["O", 0.0024, 0.0576, 0.4597], ["O", 0.1062, 0.085, 0.7228], ["N", 0.0044, 0.2395, 0.7953], ["O", 0.6171, 0.6516, 0.5358], ["O", 0.6128, 0.1208, 0.4369], ["Y", 0.5459, 0.4588, 0.5457], ["Y", 0.7311, 0.2109, 0.5382], ["N", 0.841, 0.1554, 0.8911], ["O", 0.6302, 0.5174, 0.7786], ["Y", 0.7353, 0.3023, 0.6694], ["O", 0.5996, 0.7642, 0.8136], ["Y", 0.6375, 0.113, 0.9028], ["O", 0.6997, 0.9973, 0.5296], ["O", 0.2082, 0.5365, 0.6611], ["O", 0.0108, 0.5954, 0.7315], ["O", 0.3673, 0.1512, 0.8847], ["O", 0.4103, 0.2998, 0.7962], ["O", 0.2523, 0.0828, 0.7895], ["O", 0.3225, 0.0453, 0.5537], ["O", 0.3638, 0.8781, 0.9813], ["O", 0.2111, 0.413, 0.8761], ["Y", 0.3609, 0.4691, 0.8291], ["Y", 0.9979, 0.5004, 0.6718], ["Y", 0.7965, 0.5911, 0.5041], ["O", 0.9475, 0.4735, 0.464], ["Y", 0.5817, 0.9699, 0.6853], ["O", 0.8698, 0.8799, 0.4357], ["Y", 0.9442, 0.7796, 0.7556], ["O", 0.514, 0.5463, 0.8732], ["Y", 0.7072, 0.5813, 0.8384], ["O", 0.372, 0.9814, 0.6629], ["O", 0.3493, 0.6494, 0.7979], ["O", 0.4057, 0.4791, 0.5939], ["O", 0.3411, 0.7677, 0.7131], ["O", 0.4699, 0.8533, 0.5359], ["O", 0.0334, 0.2552, 0.9497], ["O", 0.6993, 0.716, 0.4557], ["O", 0.8658, 0.6834, 0.8075], ["Y", 0.1368, 0.1846, 0.6647], ["O", 0.9297, 0.1465, 0.5351], ["N", 0.1297, 0.8408, 0.7714], ["Y", 0.1351, 0.134, 0.5648], ["O", 0.2594, 0.2364, 0.6129], ["N", 0.4308, 0.5117, 0.7199], ["O", 0.195, 0.4544, 0.7855], ["O", 0.8835, 0.7508, 0.5296], ["Y", 0.5363, 0.3539, 0.7463], ["O", 0.735, 0.7279, 0.8888], ["Y", 0.9069, 0.1588, 0.7309], ["O", 0.2781, 0.2808, 0.7031], ["Y", 0.3295, 0.9605, 0.9086], ["O", 0.7845, 0.2315, 0.6052], ["N", 0.9668, 0.2995, 0.6759], ["O", 0.534, 0.9387, 0.9115], ["Y", 0.9927, 0.7628, 0.5858], ["N", 0.9631, 0.7408, 0.9435], ["O", 0.371, 0.3647, 0.4361], ["Y", 0.7179, 0.7002, 0.6648], ["O", 0.3111, 0.7429, 0.8968], ["O", 0.0712, 0.9247, 0.5436], ["O", 0.0778, 0.3396, 0.5474], ["O", 0.7963, 0.9595, 0.9588], ["O", 0.2931, 0.7549, 0.4727], ["N", 0.219, 0.731, 0.5893], ["Y", 0.2352, 0.6017, 0.7364], ["O", 0.0934, 0.6345, 0.8571], ["Y", 0.3525, 0.7812, 0.6447], ["Y", 0.2583, 0.8527, 0.5367], ["Y", 0.5094, 0.7337, 0.483], ["O", 1.0, 0.5552, 0.6035], ["O", 0.3799, 0.9105, 0.8422], ["O", 0.8751, 0.3783, 0.9882], ["Y", 0.9151, 0.3778, 0.5841], ["O", 0.7925, 0.2459, 0.4673], ["O", 0.0373, 0.071, 0.6188], ["O", 0.5099, 0.5212, 0.4737], ["Y", 0.4415, 0.1432, 0.6118], ["O", 0.4472, 0.268, 0.9608], ["O", 0.6413, 0.3189, 0.9135], ["Y", 0.9421, 0.759, 0.8707], ["O", 0.5305, 0.2692, 0.6641], ["N", 0.8224, 0.8275, 0.6196], ["O", 0.6293, 0.1224, 0.9831], ["Y", 0.1913, 0.6012, 0.916], ["O", 0.533, 0.7031, 0.9567], ["O", 0.5469, 0.7661, 0.6351], ["N", 0.8451, 0.4227, 0.8498], ["O", 0.6343, 0.0948, 0.8315], ["O", 0.1201, 0.6245, 0.4374], ["O", 0.4771, 0.9371, 0.4568], ["Y", 0.0488, 0.4383, 0.8317], ["Y", 0.8995, 0.953, 0.5088], ["Y", 0.9842, 0.0391, 0.9232], ["O", 0.6033, 0.0142, 0.6142], ["Y", 0.5247, 0.4678, 0.9367], ["O", 0.1887, 0.2317, 0.4654], ["Y", 0.2076, 0.5281, 0.591], ["Y", 0.4287, 0.1003, 0.8204], ["Y", 0.8152, 0.4848, 0.7493], ["Y", 0.8346, 0.3453, 0.9146], ["Y", 0.059, 0.0264, 0.806]]}, "definitions": "The barrier for holes is the channel's valence edge less the insulator's, and that for electrons is the insulator's conduction edge less the channel's. By our own rule, the glass's valence edge passes over one filled level for every 20 anions, which in oxides usually puts it 0.2 to 0.7 eV under the highest, and with nitrogen can put it further. Its conduction edge passes over up to as many empty levels that are spread over fewer than ten atoms.", "run_times": ["r²SCAN and HSE06 on the channel's crystal in our DFT code (8 atoms): 26 s on 16 vCPUs (Intel Xeon).", "melt, quench and vibrations of the glass with PET-MAD, 6 runs (97 atoms): 2,168 to 2,797 s each on 4 vCPUs (AMD EPYC).", "r²SCAN relaxation of the glass in our DFT code, 6 runs (97 atoms): 116 to 589 s each on 16 vCPUs (AMD EPYC, Intel Xeon).", "levels of the glass in our DFT code, once with HSE06 and twice with dielectric-dependent PBE0, 6 runs (97 atoms): 223 to 347 s each on 16 vCPUs (AMD EPYC).", "melt and quench of the insulator on the channel with PET-MAD, 10 runs (216 atoms): 533 to 1,478 s each on 16 vCPUs (AMD EPYC, Intel Xeon).", "r²SCAN relaxation of the stack in our DFT code, 10 runs (216 atoms): 101 to 338 s each on 16 vCPUs (AMD EPYC, Intel Xeon)."]}